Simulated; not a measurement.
{"formula": "C7H7N5S", "space_group": "C2/c", "property": "electric field gradients and quadrupole couplings", "method": {"name": "r²SCAN+rVV10", "program": "dft", "known_error": "In our tests on 74 crystals, 83 quadrupole couplings of various elements lay typically 10% from the measured ones, and within 25% four times in five, though small ones can be far off."}, "notes": ["The gradients are for atoms at rest. Vzz is the tensor's principal value of largest size. A coupling is the size of eQVzz/h, for the isotope's tabulated quadrupole moment Q (Stone, IAEA, INDC(NDS)-0833, 2021). A site's number counts its element's sites in the structure's order.", "Our tests had no ²H, and no ¹⁴N in a molecule. Where water or a CH₃, NH₃ or NH₄ group turns, a measured coupling is an average, and can be far smaller.", "The remaining notes are on the crystal's structure and ground state.", "In a crystal of molecules, the gap in r²SCAN+rVV10 was typically 35 to 45% narrower than by G₀W₀ in our tests."], "caution": "Some of these results are doubtful; see the notes after them.", "structure": {"cell": {"a": 7.485, "b": 14.607, "c": 14.845, "beta": 95.81}, "sites": [["C", "8f", 0.007, 0.208, 0.027], ["C", "8f", 0.011, 0.3565, 0.5229], ["C", "8f", 0.0721, 0.2294, 0.3959], ["C", "8f", 0.092, 0.3848, 0.4475], ["C", "8f", 0.1236, 0.32, 0.382], ["C", "8f", 0.1851, 0.0912, 0.8174], ["C", "8f", 0.2079, 0.3395, 0.2999], ["H", "8f", -0.0127, 0.4052, 0.5756], ["H", "8f", 0.0471, 0.1382, 0.0133], ["H", "8f", 0.0944, 0.1767, 0.3472], ["H", "8f", 0.1216, 0.2214, 0.8747], ["H", "8f", 0.1323, 0.4553, 0.4418], ["H", "8f", 0.1731, 0.4499, 0.7403], ["H", "8f", 0.1813, 0.0319, 0.1712], ["N", "8f", 0.0382, 0.2703, 0.9639], ["N", "8f", 0.173, 0.1829, 0.8221], ["N", "8f", 0.1994, 0.4908, 0.796], ["N", "8f", 0.236, 0.2259, 0.7512], ["N", "8f", 0.2373, 0.4232, 0.2618], ["S", "8f", 0.1296, 0.0108, 0.8899]], "relaxed_in": "r²SCAN+rVV10", "starting_structure": "a measured one from the Crystallography Open Database"}, "values": {"sites": {"C1": {"Vzz_1e21_V_per_m2": 3.08, "asymmetry": 0.76}, "C2": {"Vzz_1e21_V_per_m2": 3.05, "asymmetry": 0.63}, "C3": {"Vzz_1e21_V_per_m2": 3.09, "asymmetry": 0.24}, "C4": {"Vzz_1e21_V_per_m2": 2.98, "asymmetry": 0.22}, "C5": {"Vzz_1e21_V_per_m2": 2.72, "asymmetry": 0.77}, "C6": {"Vzz_1e21_V_per_m2": -1.65, "asymmetry": 0.46}, "C7": {"Vzz_1e21_V_per_m2": -1.98, "asymmetry": 0.41}, "H1": {"Vzz_1e21_V_per_m2": 2.78, "asymmetry": 0.08, "isotope": "2H", "quadrupole_coupling_size_MHz": 0.192, "highest_NQR_line_MHz": 0.148}, "H2": {"Vzz_1e21_V_per_m2": 2.66, "asymmetry": 0.08, "isotope": "2H", "quadrupole_coupling_size_MHz": 0.184, "highest_NQR_line_MHz": 0.142}, "H3": {"Vzz_1e21_V_per_m2": 2.83, "asymmetry": 0.05, "isotope": "2H", "quadrupole_coupling_size_MHz": 0.195, "highest_NQR_line_MHz": 0.149}, "H4": {"Vzz_1e21_V_per_m2": 1.7, "asymmetry": 0.3, "isotope": "2H", "quadrupole_coupling_size_MHz": 0.118, "highest_NQR_line_MHz": 0.097}, "H5": {"Vzz_1e21_V_per_m2": 2.91, "asymmetry": 0.07, "isotope": "2H", "quadrupole_coupling_size_MHz": 0.201, "highest_NQR_line_MHz": 0.154}, "H6": {"Vzz_1e21_V_per_m2": 3.37, "asymmetry": 0.18, "isotope": "2H", "quadrupole_coupling_size_MHz": 0.233, "highest_NQR_line_MHz": 0.185}, "H7": {"Vzz_1e21_V_per_m2": 3.16, "asymmetry": 0.17, "isotope": "2H", "quadrupole_coupling_size_MHz": 0.218, "highest_NQR_line_MHz": 0.173}, "N1": {"Vzz_1e21_V_per_m2": -8.36, "asymmetry": 0.26, "Vzz_axis": "at 59° to its shortest bond (to C)", "isotope": "14N", "quadrupole_coupling_size_MHz": 4.13, "highest_NQR_line_MHz": 3.37}, "N2": {"Vzz_1e21_V_per_m2": 6.35, "asymmetry": 0.69, "Vzz_axis": "at 78° to the line to its nearest atom, an H", "isotope": "14N", "quadrupole_coupling_size_MHz": 3.14, "highest_NQR_line_MHz": 2.9}, "N3": {"Vzz_1e21_V_per_m2": -11.9, "asymmetry": 0.9, "Vzz_axis": "at 62° to the line to its nearest atom, an H", "isotope": "14N", "quadrupole_coupling_size_MHz": 5.87, "highest_NQR_line_MHz": 5.72}, "N4": {"Vzz_1e21_V_per_m2": -8.52, "asymmetry": 0.72, "Vzz_axis": "at 37° to its shortest bond (to C)", "isotope": "14N", "quadrupole_coupling_size_MHz": 4.21, "highest_NQR_line_MHz": 3.92}, "N5": {"Vzz_1e21_V_per_m2": -8.09, "asymmetry": 0.48, "Vzz_axis": "at 89° to its shortest bond (to C)", "isotope": "14N", "quadrupole_coupling_size_MHz": 4.0, "highest_NQR_line_MHz": 3.48}, "S": {"Vzz_1e21_V_per_m2": 22.1, "asymmetry": 0.48, "isotope": "33S", "quadrupole_coupling_size_MHz": 37.1, "highest_NQR_line_MHz": 19.2}}}, "ground_state": {"method": "r²SCAN+rVV10", "program": "dft", "energy_above_hull_meV_per_atom": 242, "magnetic_order": "none"}, "notes_on_the_results": {"notes": ["By Löwdin's projections, N1's p orbital along the axis of Vzz holds 1.56 electrons, and the two across it 1.17 each on average; N3's p orbital along the axis of Vzz holds 1.76 electrons, and the two across it 1.16 each on average; N4's p orbital along the axis of Vzz holds 1.54 electrons, and the two across it 1.11 each on average. These counts move charge from anions to cations, so they compare only between sites with like neighbours, and to about 0.03 electron. In our tests such counts followed large changes of a gradient, but not always those of about 10%.", "Where the asymmetry is near 1, Vzz's sign and axis say little."]}, "run_times": {"this_property": ["r²SCAN+rVV10 single point with electric field gradients (80 atoms, 60 k-points): 46 s on 16 vCPUs (Intel Xeon).", "r²SCAN+rVV10 single point (80 atoms, 60 k-points): 85 s on 16 vCPUs (Intel Xeon).", "Together these used 35 vCPU-minutes."]}}